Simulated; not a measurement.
{"formula": "CuFe2S3", "space_group": "Pnma", "property": "the elastic constants, and the bulk, shear and Young's moduli", "method": {"name": "small strains, starting from the crystal as relaxed in RPBE", "program": "our DFT code", "run_in": "RPBE", "as_run": ["Our DFT code strained the relaxed crystal, in RPBE."], "in_general": "The cell is strained slightly along each independent direction, its atoms are relaxed, and the elastic constants are read from the stresses, in the ground state's own method and magnetic order. The moduli are Hill's means for a dense polycrystal at 0 K. They say how a perfect crystal gives at first, and nothing of when it yields or breaks. Our DFT code, VASP or ABINIT gives the forces and stresses, and our own scripts fit the constants to them. Outside our DFT code they also relax the atoms, and they correct VASP's stress for its cutoff."}, "notes": ["Our DFT code strained the relaxed crystal, in RPBE."], "structure": {"cell": {"a": 6.334, "b": 11.137, "c": 6.472}, "sites": [["Cu", "4c", 0.1247, 0.25, 0.0791], ["Fe", "8d", 0.1348, 0.0853, 0.5806], ["S", "4c", 0.258, 0.25, 0.4124], ["S", "8d", 0.2274, 0.5847, 0.4033]], "relaxed_in": "RPBE", "starting_structure": "a measured one from the Crystallography Open Database"}, "values": {"bulk_modulus_in_GPa": 57, "shear_modulus_in_GPa": 23, "Young's_modulus_in_GPa": 61}, "notes_on_the_results": {"notes": ["Elastic constants in GPa (atoms relaxed under strains of about 1%, x along a and y in the plane of a and b): C₁₁ = 97.5, C₁₂ = 38.5, C₁₃ = 37.7, C₂₂ = 89.3, C₂₃ = 42.6, C₃₃ = 90.3, C₄₄ = 24.2, C₅₅ = 21.2, C₆₆ = 17.9.", "A polycrystal, by Hill's mean: bulk modulus 57.2 GPa, shear modulus 22.9 GPa, Young's modulus 60.6 GPa, Poisson's ratio 0.32."]}, "run_times": {"this_calculation": ["Our DFT code, RPBE relaxation in a fixed cell for the elastic constants, 4 runs (24 atoms, 486 k-points, spin-polarised): from 7.1 min (4 steps) to 10 min (5 steps) on 32 vCPUs (AMD EPYC), summing to 33 min.", "Our DFT code, RPBE relaxation in a fixed cell for the elastic constants, 3 runs (24 atoms, 486 k-points, spin-polarised): from 9.0 min (3 steps) to 18 min (6 steps) on 16 vCPUs (Intel Xeon), summing to 42 min.", "Together these used 29 vCPU-hours."]}}